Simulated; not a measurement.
{"formula": "Cu2ZnSnTe2Se2", "space_group": "C2", "property": "infrared spectrum", "method": {"name": "r²SCAN+rVV10, from the harmonic vibrations at Γ and the Born charges, with the response to a field in r²SCAN", "program": "dft", "known_error": "In our tests of r²SCAN on 200 measured infrared and Raman lines of 41 crystals, half of the frequencies were within 1.6% and nine in ten within 7%, soft ones worst, but no intensity was compared with a measurement."}, "notes": ["By symmetry, the optical modes are 10A + 11B, seen in both Raman and infrared spectra.", "Only a few kinds of bond are examined in naming a mode's motion, so it may also stretch others.", "The lines are at their harmonic, transverse frequencies. Stability away from Γ wasn't calculated. Intensities are areas, averaged over directions and for a mole of the formula as it's written. A relative one has the largest as 100. Brackets give the direction of the field that is absorbed. Only the main shares of the kinetic energy are given.", "The remaining notes are on the crystal's structure and ground state.", "r²SCAN+rVV10 puts Cu's and Ag's filled d levels too high, so such a compound's gap is typically 0.6 to 1.1 eV too narrow, and can close."], "caution": "Some of these results are doubtful; see the notes after them.", "structure": {"cell": {"a": 13.128, "b": 5.882, "c": 5.869, "beta": 116.36}, "sites": [["Cu", "4c", 0.25, 0, 0.2766], ["Zn", "2a", 0, 0.5186, 0], ["Sn", "2b", 0, 0.9775, 0.5], ["Te", "4c", 0.1383, 0.2591, 0.8968], ["Se", "4c", 0.1333, 0.7389, 0.3715]], "relaxed_in": "r²SCAN+rVV10", "starting_structure": "a calculated one from the Open Quantum Materials Database"}, "values": {"infrared_active_lines": 21, "strongest_line_cm-1": null}, "ground_state": {"method": "r²SCAN+rVV10", "program": "dft", "energy_above_hull_meV_per_atom": 36, "magnetic_order": "none"}, "notes_on_the_results": {"notes": ["In r²SCAN+rVV10 the gap is only 0.07 eV, under our limit of 0.1 eV, below which the response to a field may not be converged. So the spectrum's numbers are only as calculated, and none but the number of lines counts as a value.", "The second strongest line, at 187 cm⁻¹, is 98% as strong as the strongest, so a small error could make them change places.", "The Born charges, as means over directions and each element's atoms, are 0.94 for Cu, 2.24 for Zn, 2.83 for Sn, −1.41 for Te and −2.06 for Se. A line's dipole needn't follow from the mean Born charges, since their principal values run from −2.35 to −0.68 for Te and from −2.99 to −1.27 for Se.", "The highest longitudinal wave lies at 223 cm⁻¹.", "Spin–orbit coupling closes the gap in r²SCAN+rVV10, so these values, which leave it out, may be far off."]}, "run_times": {"this_property": ["r²SCAN+rVV10 finite-difference Γ-point phonons with their ground state (8 atoms, 200 k-points): 3.6 min on 16 vCPUs (AMD EPYC).", "r²SCAN DFPT permittivity and Born charges with their ground state (8 atoms, 200 k-points, 9×9×9 k-mesh for the density and further k-points of its own for the field's response): 2.7 min on 16 vCPUs (AMD EPYC).", "Together these used 1.7 vCPU-hours."]}}